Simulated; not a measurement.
{"material": "amorphous Ga₇₁Mg₂₉ oxide", "nominal_atomic_percent": {"Ga": 30.15, "Mg": 12.31, "O": 57.54}, "how_its_cells_were_made": "The learned potential PET-MAD-S 1.6 cooled 6 melts of about 99 atoms (starting temperature 2800 to 3200 K) at 62 to 71 K/ps, with its pressure corrected to DFT's, to 45% of their starting temperature, and then to 300 K in a few ps. VASP, in r²SCAN+rVV10 without spin, then relaxed each glass's atoms and volume at 0 K. Springs kept the hot anions from pairing. So fast a quench leaves more disorder than a real glass has, and the composition may really crystallise or unmix.", "cells": 6, "density": {"method": "The volume that VASP's r²SCAN+rVV10 gave after the learned potential's quench.", "known_error": "It was 4% from the measured density (root mean square) in 45 oxide glasses and dense films.", "g_per_cm3": 4.69}, "thermal_conductivity": {"method": "Calculated by the harmonic theory of Allen and Feldman, in r²SCAN+rVV10 without spin, by our plane-wave PAW DFT code. That relaxed each cell's atoms again at its volume, to 0.003 eV/Å, and found its force constants by perturbation theory, at 500 eV and Γ. They were interpolated to 4×4×4 wavevectors, with the long-ranged forces of the Born charges. A mode's diffusivity sums its couplings to the others by the heat flux, and we gave that sum's delta function a Gaussian's standard deviation of 1.1 to 1.2 meV, which is four spacings of the lower half of the modes. The modes have Bose–Einstein statistics, and the structure is frozen at every temperature. Anharmonicity, the long free paths of sound waves, any electrons' heat and a film's interfaces are left out.", "known_error": "It usually reads low, and it failed its check on films. For about 55 bulk oxide glasses at room temperature, it gave a median 0.8 of the measured value, and 0.65 to 1.1 for eight in ten. About a quarter of those were measured as diffusivities, which we multiplied by our own heat capacities. For 19 oxide and nitride films the median was 0.8 too, but that range was 0.5 to 1.6, and it predicted the changes between one laboratory's films no better than assuming none. In–Zn and In–Ga–Zn oxides read 0.45 to 0.75, and no oxide of Hf or Zr could be checked. Other temperatures are nearly unchecked, and the cold values can be much lower still, as Si₃N₄'s was at 100 K.", "numerical_tests": "In tests on three to fourteen oxide cells each, other k-points, a higher cutoff or HSE06 moved the value at 300 K by under 2%. Twice the atoms moved Al₂O₃'s by 2%, and SiO₂'s by −1 ± 8%. VASP's force constants, with our own sum, agreed within 3% in two cells.", "cautions": ["Some of these results are doubtful; see the notes after them."], "at_300_k_w_per_m_k": 0.992, "its_standard_error_over_the_cells": 0.03, "by_cell_at_300_k_w_per_m_k": {"1": 0.97, "2": 0.933, "3": 0.971, "4": 0.928, "5": 1.11, "6": 1.04}, "thermal_diffusivity_at_300_k_mm2_per_s": 0.381, "by_temperature_w_per_m_k": {"100 K": 0.524, "150 K": 0.718, "200 K": 0.845, "250 K": 0.932, "300 K": 0.992, "400 K": 1.07, "500 K": 1.11, "600 K": 1.13}, "notes_on_the_results": {"cautions": ["In cell 5, the Bragg reflections are near or over our limit for a glass, so there may be some crystalline order.", "In cell 6, halving or doubling the Gaussian changes the value at 100 K by 11%."]}}, "minimum_thermal_conductivity": {"method": "Cahill and Pohl's formula, for comparison, with the speeds of sound from Voigt's averages of VASP's r²SCAN+rVV10 elastic constants. For those a learned potential proposed how the ions follow a strain.", "known_error": "For about 75 oxides and nitrides, the value at 300 K was a median 1.0 times the measured one, and 0.7 to 1.6 for eight in ten. Such cells' Young's moduli average about a fifth under the measured ones, so the speeds are probably a tenth low.", "longitudinal_and_transverse_speeds_km_per_s": [5.87, 3.13], "at_300_k_w_per_m_k": 1.1, "at_high_temperature_w_per_m_k": 1.3}, "thermodynamics": {"method": "Our harmonic sums over the same r²SCAN+rVV10 modes of our DFT code, at constant volume.", "known_error": "They weren't checked against measurements. They leave out anharmonicity, expansion, the glass transition and the configurational entropy.", "heat_capacity_j_per_g_k": {"100 K": 0.217, "150 K": 0.336, "200 K": 0.43, "250 K": 0.501, "300 K": 0.554, "400 K": 0.623, "500 K": 0.663, "600 K": 0.687}, "vibrational_entropy_at_300_k_j_per_k_and_mole_of_atoms": 18.4, "zero_point_energy_mev_per_atom": 71.6}, "vibrations": {"method": "Our sums over the same harmonic r²SCAN+rVV10 modes and Allen–Feldman diffusivities of our DFT code, with the cells pooled. A participation ratio is 1 where all atoms share a mode's energy equally.", "known_error": "They weren't checked against measurements. In four cells of various glasses, VASP's wavenumbers agreed within about 5 cm⁻¹ (root mean square). So small a cell describes the lowest band poorly, and overstates a localised mode's participation ratio.", "columns": ["per cent of the modes", "their mean diffusivity in mm²/s", "per cent of the conductivity at 300 K", "their mean participation ratio at Γ", "per cent of the infrared intensity at Γ, by the Born charges of every cell"], "by_wavenumber_per_cm": {"0 to 50": [0.9, 1.548, 4.7, 0.19, 0.1], "50 to 100": [5.5, 0.663, 12.7, 0.34, 0.9], "100 to 150": [9.1, 0.517, 16.2, 0.37, 1.6], "150 to 200": [9.7, 0.48, 15.5, 0.41, 2.9], "200 to 250": [9.3, 0.44, 13.2, 0.44, 5.1], "250 to 300": [8.3, 0.411, 10.5, 0.45, 6.6], "300 to 350": [7.6, 0.337, 7.4, 0.41, 5.4], "350 to 400": [6.7, 0.266, 4.9, 0.35, 7.8], "400 to 450": [5.4, 0.215, 3.0, 0.27, 7.7], "450 to 500": [4.7, 0.167, 1.9, 0.22, 10.8], "500 to 550": [5.4, 0.179, 2.1, 0.22, 12.7], "550 to 600": [5.9, 0.195, 2.3, 0.23, 12.8], "600 to 650": [5.7, 0.193, 2.0, 0.21, 10.8], "650 to 700": [5.4, 0.197, 1.7, 0.21, 6.2], "700 to 750": [4.9, 0.171, 1.2, 0.17, 4.3], "750 to 800": [3.4, 0.137, 0.6, 0.11, 2.4], "800 to 850": [1.6, 0.063, 0.1, 0.04, 1.5], "850 to 900": [0.4, 0.014, 0.0, 0.02, 0.3]}}, "dielectric_response": {"method": "Perturbation theory in r²SCAN+rVV10 by our DFT code, on a shifted 2×2×2 mesh, with the ions' part from the harmonic modes at Γ. One soft mode can dominate that part in a cell, so these are medians over every cell.", "known_error": "These weren't themselves checked against measurements. In 356 oxide cells both constants were a median 2% above those of a method in VASP, whose static constant erred by about 25% against measured oxides. That one was 1.6 to 1.8 times too high for five of nine films with much La or Zr, and only 0.4 to 0.6 of the four highest measured constants, those of Nb₂O₅, SrTa₂O₆, LaLuO₃ and a bismuth borate.", "electronic_dielectric_constant": 3.34, "static_dielectric_constant": 10.9, "mean_born_charges_e": {"Ga": 2.83, "Mg": 2.06, "O": -1.92}}, "run_times": ["r²SCAN+rVV10 relaxation, perturbation theory with a field and Allen–Feldman sums in our DFT code, 6 runs (99 to 101 atoms): 491 to 584 s each on 16 vCPUs (AMD EPYC)."]}